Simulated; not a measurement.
{"property": "charge levels of a point defect", "host": "β-Si₃N₄", "formula": "Si3N4", "space_group": "P6_3/m", "defect": "P on a site of Si", "symbol": "P_Si", "method": "The defects' values and the gaps are calculated by DFT, and not measured. The main ones are the hybrid HSE06's, with PBE0's and r²SCAN's beside them where those were obtained. The program is the DFT code, a plane-wave PAW code, at 420 eV, with one mean-value k-point in each supercell. In every functional the cell is held at r²SCAN's lattice, and the host's sites and the distances between them are r²SCAN's. At each charge r²SCAN relaxed many starts in the small cell (sites, bonds made or broken, spins and random moves), and the best of those in the main cell. HSE06 then relaxed the best few at the charges that might be stable, with further starts where a carrier might settle on one atom. PBE0, whose gap is wider, relaxed HSE06's lowest states again. Charged cells have Kumagai and Oba's correction (Phys. Rev. B 89, 195205), by our own code, with the static permittivity. Band edges are the perfect crystal's in the same functional, a hybrid's from a coarse mesh plus r²SCAN's change to a fine one, and they aren't shifted to the measured gap. As a check of the size, r²SCAN's lowest structures were relaxed again in the large cell. There is no spin–orbit coupling, dispersion term or vibrational energy. Each run's spin is collinear and fixed. Open shells with no net spin were tried only on dangling bonds in a covalent crystal, or where some moments had turned over by themselves. Holes on separate anions were mostly tried only with parallel spins, so their net spin is undecided.", "known_error": "Against 60 measured levels of pairs, most of them in Si and none a deep one in an oxide, this method's HSE06 missed by 0.09 eV on average and by at most 0.42, so close levels or spins may be in the wrong order, and 14 of the 60 came out metastable or at or beyond a band's edge. Against 18 measured binding energies HSE06 missed by 0.21 eV on average and by at most 0.74, nearly always binding too strongly. Other functionals' values weren't checked against measurements. Levels in wide-gap oxides and nitrides are probably less sure, since they move with the share of exact exchange. The large cell moved about 95% of r²SCAN's levels and bindings by 0.09 eV or less, though it tends to move a layered host's further. Searching 61 defects again, with three times the random moves, found a lower state in HSE06 for 5 of them, by 0.2 to 0.5 eV, and at 7 of 183 stable charges.", "definitions": "Each charge has the lowest sites, shape and spin that were found for it, so a level may join states on unlike sites. Levels are thermodynamic. Stable charges, structures and unlabelled values are HSE06's. A level at or just beyond an edge is of a localised state, and may lie inside the real gap, above all where HSE06's is too narrow. Another functional's values are for the same charges, from its own valence band, and may lie outside its own gap. They're left out where no such state was obtained in it, or its lowest isn't counted. A state isn't counted if a carrier has over 30% of its weight spread on the far half of the atoms, so shallow, hydrogen-like levels are missing, and such a donor or acceptor shows as charged across the gap. Nor is one in which the host breaks down at an extreme charge, by joining its anions with more holes than the parts bring or by further atoms leaving their sites, though most that have a milder charge's shape do count, as do most pairs with v_O at +2. Such states weren't searched in full. A state's energy is its cell's less the perfect cell's, with its electrons exchanged at the valence band's top and no reservoir for its atoms. Its nearest atoms are in Å from its middle. An atom's moment is the spin in its share of the cell, which can be a neighbour's dangling bond's. A small v is a vacancy.", "notes_with_values_in_HSE06_unless_they_name_another_method": ["Some of these results are doubtful; see the notes after them."], "band_gap_eV": {"HSE06": 5.78, "PBE0": 6.54, "r2SCAN": 4.99}, "stable_charges_in_HSE06": [1, -1, -3], "charge_transition_levels": [{"transition": "(+1/-1)", "above_valence_band_eV": {"HSE06": 4.02, "PBE0": 4.4, "r2SCAN": 3.34, "r2SCAN_in_the_large_cell": 3.34}, "below_conduction_band_in_HSE06_eV": 1.76}, {"transition": "(-1/-3)", "above_valence_band_eV": {"HSE06": 4.99, "PBE0": 5.38, "r2SCAN": 4.32, "r2SCAN_in_the_large_cell": 4.34}, "below_conduction_band_in_HSE06_eV": 0.79}], "levels_of_metastable_charges_between": [{"transition": "(+1/0)", "above_valence_band_eV": {"HSE06": 4.73, "r2SCAN": 4.01}, "below_conduction_band_in_HSE06_eV": 1.05}, {"transition": "(0/-1)", "above_valence_band_eV": {"HSE06": 3.31, "r2SCAN": 2.67}, "below_conduction_band_in_HSE06_eV": 2.47}, {"transition": "(-1/-2)", "above_valence_band_eV": {"HSE06": 5.28, "PBE0": 5.67, "r2SCAN": 4.54, "r2SCAN_in_the_large_cell": 4.56}, "below_conduction_band_in_HSE06_eV": 0.49}, {"transition": "(-2/-3)", "above_valence_band_eV": {"HSE06": 4.7, "PBE0": 5.08, "r2SCAN": 4.1, "r2SCAN_in_the_large_cell": 4.12}, "below_conduction_band_in_HSE06_eV": 1.08}], "states": [{"method": "HSE06", "charge": 1, "stable_for_fermi_levels_eV": [0.0, 4.02], "net_spin_μB": 0, "structure": "One P lies on a 4-fold site of Si, with 4 N at 1.65 to 1.66 Å.", "energy_eV": {"HSE06": -119.749}, "of_which_Kumagai_Oba_correction_eV": 0.218, "nearest_atoms": ["P 0.00 0.00 0.00", "N -1.52 -0.65 0.00", "N 0.81 -0.44 1.38", "N 0.81 -0.44 -1.38", "N -0.17 1.65 0.00"]}, {"method": "HSE06", "charge": 0, "stable_for_fermi_levels_eV": null, "net_spin_μB": 1, "structure": "One P lies on a 4-fold site of Si, with 4 N at 1.67 to 1.81 Å. Its largest moments, in μB, are 0.37 on P and 0.10 on N.", "energy_eV": {"HSE06": -115.021}, "of_which_Kumagai_Oba_correction_eV": 0}, {"method": "HSE06", "charge": -1, "stable_for_fermi_levels_eV": [4.02, 4.99], "net_spin_μB": 0, "structure": "One P lies between the sites, with 3 N at 1.72 to 1.77 Å. A 4-fold site of Si is empty, 1.40 Å from the P.", "energy_eV": {"HSE06": -111.713}, "of_which_Kumagai_Oba_correction_eV": 0.208, "nearest_atoms": ["P -0.62 0.33 0.00", "N -0.81 -1.38 0.00", "N 0.39 0.68 1.40", "N 0.39 0.68 -1.40", "N 2.08 -1.42 0.00"]}, {"method": "HSE06", "charge": -2, "stable_for_fermi_levels_eV": null, "net_spin_μB": 1, "structure": "One P lies between the sites, with 2 N at 1.73 to 1.76 Å. A 4-fold site of Si is empty, 1.66 Å from the P. Its largest moments, in μB, are 0.56 on P and 0.10 on N.", "energy_eV": {"HSE06": -106.43}, "of_which_Kumagai_Oba_correction_eV": 0.832}, {"method": "HSE06", "charge": -3, "stable_for_fermi_levels_eV": [4.99, 5.78], "net_spin_μB": 0, "structure": "One P lies between the sites, with 2 N at 1.78 Å and 1 Si at 2.23 Å. A 4-fold site of Si is empty, 1.80 Å from the P.", "energy_eV": {"HSE06": -101.733}, "of_which_Kumagai_Oba_correction_eV": 1.861, "nearest_atoms": ["P -0.82 0.27 0.28", "N 0.61 0.74 1.23", "N -0.60 -1.40 -0.32", "N 2.30 -1.39 -0.26", "N 0.93 0.81 -1.89", "Si -1.41 -1.67 1.19"]}, {"method": "HSE06", "charge": -4, "stable_for_fermi_levels_eV": null, "net_spin_μB": 1, "structure": "One P lies between the sites, with 1 N at 1.76 Å and 1 Si at 2.25 Å. A 4-fold site of Si is empty, 2.25 Å from the P. Of the host's other atoms, these have drawn together: Si–N from 3.11 to 1.76 Å. Of the host's other atoms, these have drawn apart: Si–N from 1.73 to 2.78 Å. Its largest moments, in μB, are 0.68 on P.", "energy_eV": {"HSE06": -95.395}, "of_which_Kumagai_Oba_correction_eV": 3.268}, {"method": "HSE06", "charge": -5, "stable_for_fermi_levels_eV": null, "net_spin_μB": 0, "structure": "One P lies between the sites, with 1 N at 1.86 Å and 1 Si at 2.23 Å. A 4-fold site of Si is empty, 2.42 Å from the P.", "energy_eV": {"HSE06": -90.097}, "of_which_Kumagai_Oba_correction_eV": 5.048}, {"method": "HSE06", "charge": -6, "stable_for_fermi_levels_eV": null, "net_spin_μB": 1, "structure": "One P lies between the sites, with 2 Si at 2.22 to 2.32 Å and 3 N at 2.68 to 2.81 Å. A 4-fold site of Si is empty, 2.59 Å from the P. Of the host's other atoms, these have drawn together: Si–N from 3.11 to 1.75 Å. Of the host's other atoms, these have drawn apart: Si–N from 1.73 to 2.81 Å. Its largest moments, in μB, are 0.67 on P.", "energy_eV": {"HSE06": -83.318}, "of_which_Kumagai_Oba_correction_eV": 7.033}], "search": {"charges_tried": [-7, -6, -5, -4, -3, -2, -1, 0, 1, 2, 3], "r2SCAN_relaxations_in_the_small_cell": 726, "r2SCAN_relaxations_in_the_main_cell": 59, "HSE06_relaxations": 22}, "host_crystal": {"lattice": "relaxed in r²SCAN", "primitive_cell_Å": ["0.0000 0.0000 -2.9056", "3.8027 -6.5865 0.0000", "-7.6055 0.0000 0.0000"], "atoms_Å": ["Si -4.0126 -3.9121 -2.1792", "Si 0.2099 -2.6744 -0.7264", "Si 1.3817 -5.4311 -0.7264", "Si -5.1844 -1.1554 -2.1792", "Si -2.2112 -1.5190 -2.1792", "Si -1.5916 -5.0676 -0.7264", "N -3.8027 -2.1955 -2.1792", "N 0.0000 -4.3910 -0.7264", "N -2.4278 -4.6168 -2.1792", "N -1.3750 -1.9697 -0.7264", "N -4.8211 -4.4109 -0.7264", "N 1.0184 -2.1756 -2.1792", "N 1.4094 -6.3806 -2.1792", "N -5.2121 -0.2059 -0.7264"], "static_permittivity_in_r2SCAN_xx_yy_zz": [7.7, 7.7, 7.7], "supercells": {"small": {"atoms": 84, "nearest_image_Å": 9.6}, "main": {"atoms": 168, "nearest_image_Å": 13.2, "matrix": [[0, 2, 1], [0, 1, -1], [-4, -1, 0]], "k_point": [0.105, -0.188, -0.292]}, "large": {"atoms": 336, "nearest_image_Å": 16.3}}}, "notes_on_the_results": {"notes_with_values_in_HSE06_unless_they_name_another_method": ["P_Si(-3) has more electrons than such parts usually hold, near the conduction band, so some may be the host's own."]}, "run_times": ["search of many r²SCAN relaxations, four at a time, in the small cell, 11 runs (84 atoms): 340 to 1,629 s each on 16 vCPUs (AMD EPYC).", "r²SCAN relaxation, in the main cell, 60 runs: 40 to 342 s each on 8 vCPUs (AMD EPYC).", "HSE06 band edges, in the primitive cell (14 atoms): 13 s on 32 vCPUs (AMD EPYC).", "r²SCAN band edges, in the primitive cell, 2 runs (14 atoms): 4 to 16 s each on 32 vCPUs (AMD EPYC).", "HSE06 relaxation, in the main cell, 23 runs: 5 to 24 s each on one H100.", "r²SCAN relaxation, in the large cell: 35 s on 32 vCPUs (AMD EPYC).", "r²SCAN relaxation, in the large cell, 6 runs: 5 to 9 s each on one H100.", "PBE0 relaxation, in the main cell, 7 runs: 5 to 7 s each on one H100.", "PBE0 band edges, in the primitive cell (14 atoms): 11 s on 32 vCPUs (AMD EPYC)."]}